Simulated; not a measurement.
{"formula": "CuBO2", "space_group": "I-42d", "property": "point defect", "of": {"defect": "Si on B's site"}, "method": {"name": "DD-RSH-CAM supercell at one k-point, with the atoms held where r²SCAN left them after a search in PBEsol, and corrected for its size", "program": "VASP 6.6.1, with our DFT code for the band gap and the permittivities, and pydefect 0.10.1 for the correction", "known_error": "Seventeen donors' levels were 0.19 eV from measured ones on average, but the six deeper than 0.1 eV were 0.4 off and the worst 1.7."}, "notes": ["Charges from +1 to −1 were calculated, in a supercell of 104 atoms whose images lie 9.7 Å apart. There, at one mean-value k-point, away from Γ, VASP relaxed ten defect structures with PBEsol, and then, with r²SCAN, the best at each charge that the defect held. A relaxation stops, often at its first step in the second functional, once it is predicted to gain under 4 meV more in the first or 8 meV in the second, and that gain is counted. One that runs out of steps may have up to 50 meV left. The size correction (after Kumagai and Oba) uses a static permittivity of 9.9 to 11.2 by axis.", "Only the nearest neighbours are listed, so longer bonds may be left out.", "The remaining notes are on the crystal's structure and ground state.", "r²SCAN binds monovalent Cu in oxides too weakly against divalent Cu and the metal, by about 0.1 eV for each Cu atom in our test against measurement. So it makes Cu₂O unstable against CuO and Cu, though the real one is stable.", "r²SCAN puts Cu's and Ag's filled d levels too high, so such a compound's gap is typically 0.8 to 1.5 eV too narrow, and can close."], "values": {"host_band_gap_eV": 4.77, "stable_charges": [1, -1], "transition_levels": [{"charges": "+1/-1", "above_valence_band_eV": 4.32, "below_conduction_band_eV": 0.45}]}, "structure": {"cell": {"a": 4.326, "c": 6.856}, "sites": [["Cu", "4a", 0, 0, 0], ["B", "4b", 0, 0, 0.5], ["O", "8d", 0.3694, 0.25, 0.125]], "relaxed_in": "r²SCAN", "starting_structure": "a guess, made by putting other elements into a known structure and scaling its cell"}, "ground_state": {"method": "r²SCAN", "program": "our DFT code", "energy_above_hull_meV_per_atom": 232, "magnetic_order": "none"}, "notes_on_the_results": {"notes": ["VASP then ran DD-RSH-CAM on two of the defect's structures and on the perfect cell, with the atoms held. Those are the states that were stable in r²SCAN or might become so, and the hybrid hasn't tested any other charge. The valence-band top is the perfect cell's highest level, moved by r²SCAN's step from its k-point to the true top, and the gap of 4.8 eV is DD-RSH-CAM's by our DFT code. DD-RSH-CAM's share of exact exchange falls from 100% at short range to 23% at long range, which is the inverse of the crystal's electronic permittivity, and is half way between at 0.3 Å. In our tests DD-RSH-CAM gives Cu₂O its measured gap, but makes those of CuCl, CuBr and CuI 0.5 to 0.8 eV too wide.", "As the Fermi level rises through the gap, the defect's charge goes from +1 to −1. (+1/−1) lies 4.32 eV above the valence-band top and 0.45 eV below the conduction-band bottom. It takes more than one electron at once (negative U), and there the charge 0 lies 0.38 eV higher by a hydrogen-like estimate.", "Counting from the valence-band top, the study from r²SCAN's energies, in HSE06's gap of 2.9 eV, has (+1/−1) at 2.75 eV. That puts (+1/−1) 0.16 eV below HSE06's conduction-band bottom.", "At a charge of +1, it has 4 O at 1.63 Å, where B had 4 O at 1.49 Å. At a charge of −1, it has 4 O at 1.68 to 1.91 Å, where B had 4 O at 1.49 Å, and lies 0.4 Å off the site."]}, "run_times": {"this_property": ["Our DFT code, r²SCAN DFPT permittivity and Born charges with their ground state (8 atoms, 7×7×7 k-mesh, further k-points of its own for the field's response): 13 s on 16 vCPUs (AMD EPYC).", "Our DFT code, RPA@r²SCAN dielectric matrix at one q-point with its ground state (8 atoms, 2×2×2 k-mesh, 576 empty bands, 150 eV screening cutoff): 11 s on 4 vCPUs (Intel Xeon).", "Our DFT code, DD-RSH-CAM single point (8 atoms, 245 k-points): 19 min on 16 vCPUs (AMD EPYC).", "Our DFT code, DD-RSH-CAM's screened stand-in single point with band energies (8 atoms, 245 k-points, bands at 1 k-point): 16 min on 16 vCPUs (AMD EPYC).", "Our DFT code, r²SCAN single point (8 atoms, 128 k-points): 5 s on 4 vCPUs (AMD EPYC).", "Our DFT code, HSE06 single point with band energies (8 atoms, 245 k-points, bands at 1 k-point): 13 min on 16 vCPUs (AMD EPYC).", "Our DFT code, r²SCAN single point with band energies (8 atoms, 7×7×7 k-mesh, bands at 4 k-points): 8 s on 4 vCPUs (AMD EPYC).", "Our DFT code, r²SCAN DFPT Γ-point phonons, permittivity and Born charges with their ground state (8 atoms, 7×7×7 k-mesh, further k-points of its own for the field's response): 22 s on 16 vCPUs (AMD EPYC).", "pydefect, finite-size charge corrections, 11 runs: 2 to 3 s each on 4 vCPUs, summing to 25 s.", "Its runs, timed or not, include those on the perfect crystal, and the semilocal search for the defect's structures."]}}